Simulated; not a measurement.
{"formula": "MnFe(PO4)2", "space_group": "P2_1/m", "property": "electronic permittivity and Born charges", "method": {"name": "HSE06 perturbation theory, with the ions held, on the structure from r²SCAN+U (U = 1.7 eV on Mn and 2.5 eV on Fe), in its magnetic order", "program": "dft", "known_error": "In our tests of HSE06 on 15 magnetic insulators, beside four in which it gave no value or didn't finish, the electronic permittivity was typically 6% from the measured one, and no crystal's mean error was much over 10%, except in two compounds of Eu, whose values were 20 and 51% too high."}, "notes": ["The indices and the reflectance, at normal incidence, hold well below the gap and above the vibrations, and the polarisability is by Clausius and Mossotti's relation. A single permittivity is a mean over directions, and the single index and the reflectance follow from the mean electronic permittivity. The principal indices are listed lowest first, and the birefringence is their spread.", "Tensors have x along a and y in the plane of a and b, and a Born tensor is that of the atom at its site's listed position, with a row for each direction of the field. An element's sites are numbered in the structure's order.", "The structure's stability wasn't tested in HSE06.", "The remaining notes are on the crystal's structure and ground state.", "In our tests on oxides, the gap in r²SCAN with a U missed measured ones by 0.5 eV on average, and was about as often too wide as too narrow.", "r²SCAN+U can choose the wrong magnetic order, or give one to a crystal that really has none."], "caution": "Some of these results are doubtful; see the notes after them.", "values": {"electronic_permittivity": 3.59, "refractive_index": 1.9, "principal_refractive_indices": [1.827, 1.905, 1.952], "birefringence": 0.124, "reflectance_below_the_gap": 0.096, "electronic_polarisability_Å3_per_formula_unit": 15.1, "electronic_permittivity_tensor": [[3.38, 0, 0.14], [0, 3.63, 0], [0.14, 0, 3.76]], "born_charges_e": [{"site": "Mn", "mean": 3.63, "tensor": [[3.32, 0, 0.31], [0, 3.83, 0], [0.66, 0, 3.74]]}, {"site": "Fe", "mean": 3.77, "tensor": [[3.47, 0, -0.16], [0, 3.95, 0], [-0.56, 0, 3.88]]}, {"site": "P1", "mean": 4.18, "tensor": [[3.81, 0, -0.43], [0, 4.13, 0], [0.93, 0, 4.58]]}, {"site": "P2", "mean": 4.06, "tensor": [[3.7, 0, 0.67], [0, 3.56, 0], [-0.62, 0, 4.92]]}, {"site": "O1", "mean": -1.87, "tensor": [[-2.64, 0, 0.87], [0, -1.07, 0], [1.11, 0, -1.9]]}, {"site": "O2", "mean": -1.82, "tensor": [[-2.58, 0, -0.82], [0, -1.02, 0], [-1.47, 0, -1.87]]}, {"site": "O3", "mean": -2.02, "tensor": [[-1.2, 0, 0.25], [0, -1.17, 0], [0.27, 0, -3.71]]}, {"site": "O4", "mean": -2.0, "tensor": [[-1.21, 0, -0.61], [0, -1.02, 0], [-0.28, 0, -3.77]]}, {"site": "O5", "mean": -2.01, "tensor": [[-1.68, -0.07, -0.51], [-0.26, -2.84, 0.49], [-0.34, 0.34, -1.5]]}, {"site": "O6", "mean": -1.95, "tensor": [[-1.65, 0.06, 0.48], [0.03, -2.77, 0.67], [0.32, 0.34, -1.45]]}]}, "structure": {"cell": {"a": 4.793, "b": 5.856, "c": 9.741, "beta": 90.95}, "sites": [["Mn", "2e", 0.0749, 0.25, 0.2184], ["Fe", "2e", 0.4409, 0.25, 0.7227], ["P", "2e", 0.6085, 0.25, 0.4033], ["P", "2e", 0.8984, 0.25, 0.9079], ["O", "2e", 0.2081, 0.25, 0.8836], ["O", "2e", 0.2912, 0.25, 0.3777], ["O", "2e", 0.6593, 0.25, 0.5573], ["O", "2e", 0.8406, 0.25, 0.0616], ["O", "4f", 0.2552, 0.5473, 0.1651], ["O", "4f", 0.25, 0.5437, 0.6681]], "relaxed_in": "r²SCAN+U (U = 1.7 eV on Mn and 2.5 eV on Fe)", "starting_structure": "a calculated one from the Alexandria database"}, "ground_state": {"method": "r²SCAN+U", "program": "dft", "energy_above_hull_meV_per_atom": 10, "magnetic_order": "antiferromagnetic"}, "notes_on_the_results": {"notes": ["Where the gap without exact exchange is narrow or closed, as it is here, HSE06's electronic permittivity can be far off."]}, "run_times": {"this_property": ["HSE06 single point (48 atoms, 16 k-points, spin-polarised): 9.1 min on 16 vCPUs (AMD EPYC).", "HSE06 DFPT permittivity and Born charges with their ground state (48 atoms, 16 k-points, further k-points of its own for the field's response, spin-polarised): 36 min on 32 vCPUs (Intel Xeon).", "Together these used 22 vCPU-hours."]}}